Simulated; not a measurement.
{"material": "amorphous SiO₂/largely crystalline HfO₂ with an oxide layer of 75% Ba and 25% Pb", "family": "dipole layers between amorphous silica and largely crystalline hafnia", "design": {"dopant": "Pb", "codopant": "Ba", "share": 75}, "added_cations_1e14_per_cm2": {"Ba": 5.44, "Pb": 1.81}, "method": "Learned potentials made this structure. NEP89 quenched the two films, and PET-MAD relaxed them, and then, with every mass set to 25 u, melted the middle of the stack at 5000 K, held it at 3200 K for 4.5 ps, cooled it to 1400 K in 9 ps and then to 100 K, and relaxed it. r²SCAN at 500 eV (PAW, Γ point, dipole correction) then relaxed it for up to 12 steps, towards 0.12 eV/Å. Atoms tagged 0 stayed where the potentials put them, and those tagged 2 moved as one body. The undoped stacks' and crystalline oxides' values were calculated beforehand in the DFT code, with the same PAW files. A threshold shift is the vacuum step of a blank, which is the same stack with a layer of HfO₂, less this stack's.", "check_against_measurements": "This method missed its check: for six elements, differences between mean shifts were 0.32 V off, where 0.25 was allowed and predicting no change gives 0.44. That supports a large change's direction, and not its size. The other quantities are unchecked. No measured shift was compared for Ba. No measured shift was compared for Pb.", "limits": "There is no silicon channel, gate metal or fixed charge, and the layer was put at the interface by hand. The potentials have no explicit long-range electrostatics. PET-MAD's energies favour large dipoles more than r²SCAN's do, so it probably exaggerates differences between layers. The slab's free faces can set its gap. The melt's height is fixed by an assumed volume for each oxide, which the added thickness mostly repeats.", "note": "This is one small glass. Its step scatters from glass to glass by 0.6 to 1.2 V, depending on the layer, so only the mean of many is a prediction. A state's shares are as the DFT code divides it among the atoms, and another division would give other shares.", "zero_of_the_shifts": "The blank only adds HfO₂ to HfO₂, which should shift nothing, yet its vacuum step lies 0.26 ± 0.05 V from that of the stack with no layer, for an unknown cause. So the zero of these shifts is unsure by about that much, and those from the blank were mostly more negative than the measured ones.", "threshold_shift_of_all_cells_V": {"mean": -1.368, "standard_error": 0.085, "cells": 128, "mean_from_the_stack_with_no_layer": -1.103}, "r2SCAN": {"vacuum_step_hafnia_less_silica_eV": -0.882, "slab_gap_eV": 3.7, "highest_filled_state_shares": {"O": 0.94, "Si": 0.02, "Hf": 0.0, "Ba": 0.03, "Pb": 0.0}, "lowest_empty_state_shares": {"O": 0.35, "Si": 0.0, "Hf": 0.04, "Ba": 0.13, "Pb": 0.48}, "threshold_shift_V": -0.702, "largest_force_left_eV_per_angstrom": 0.095, "dopants": {"Ba": {"effective_coordination_number": 4.6, "oxygen_bond_angstrom": 2.65, "share_of_its_oxygens_on_Si": 0.72, "share_of_its_oxygens_on_Hf": 0.28}, "Pb": {"effective_coordination_number": 3.2, "oxygen_bond_angstrom": 2.312, "share_of_its_oxygens_on_Si": 0.0, "share_of_its_oxygens_on_Hf": 1.0}}, "Si_O_Si_bridges": 45, "oxygens_on_one_Si": 8, "O_O_bonds": 0}, "structure_from_the_learned_potentials": {"cell_angstrom": [10.5, 10.5, 30.0], "elements": "O O Si O O O O Si O O O Si O O O Si O Si Si O O O O O O O Si O Si Si O O O Si O O Si O Si O Si O O O O Si O O Si O Si O O O O Si O O Si O O Si Si O O Si Si O Si Si O O O Hf O Hf O Hf Hf Hf Hf Hf O O O O O Hf O O O O O O O Hf O Hf O Hf O Hf O O Hf O Hf O Hf O O O Hf O O O O Hf O O O O O Hf O Hf Hf O O O Hf O Hf O O O O Hf O Hf O O O O O O O Ba Ba O O O Pb Ba Ba Pb Ba Ba O O", "tags": "0111011001111001111101001101100101010000011001100000110001111011000011011112221212222212111212112221222111221211112221221212112112111111222221211111111111111111", "positions_angstrom": [[8.967, 6.445, 8.397], [6.6, 0.406, 13.96], [1.788, 3.408, 12.258], [5.752, 9.477, 10.653], [9.405, 0.626, 8.283], [10.024, 7.022, 12.262], [9.256, 4.958, 10.535], [9.169, 3.607, 6.528], [5.308, 5.463, 5.569], [5.023, 6.986, 9.738], [6.004, 8.325, 14.317], [5.326, 9.807, 13.993], [4.415, 9.74, 12.664], [7.286, 8.563, 8.161], [1.901, 3.538, 7.81], [1.392, 0.577, 11.644], [8.674, 0.258, 10.792], [2.043, 4.289, 9.238], [9.782, 10.371, 9.716], [3.244, 9.485, 10.094], [4.008, 9.13, 7.65], [3.634, 4.763, 9.408], [6.119, 5.39, 8.002], [0.86, 5.498, 9.07], [4.943, 2.46, 13.937], [6.136, 1.915, 16.277], [3.455, 10.267, 8.645], [8.653, 4.792, 12.982], [5.402, 6.9, 13.691], [6.698, 5.622, 6.45], [3.082, 10.198, 5.488], [0.756, 0.328, 10.136], [2.336, 0.606, 7.821], [6.279, 1.852, 14.719], [7.866, 4.524, 6.103], [0.81, 1.985, 12.289], [9.377, 0.523, 6.656], [7.292, 7.122, 6.094], [1.704, 3.716, 6.207], [3.676, 7.601, 5.354], [1.979, 0.696, 6.227], [0.966, 9.791, 12.514], [7.564, 7.558, 10.435], [3.804, 6.419, 7.534], [4.608, 0.813, 9.168], [4.858, 2.8, 12.318], [5.314, 1.47, 11.506], [8.884, 2.026, 6.204], [8.414, 7.812, 9.071], [9.402, 3.874, 8.113], [4.685, 5.792, 8.725], [0.396, 0.261, 6.079], [1.679, 3.406, 10.492], [3.477, 2.007, 17.602], [2.661, 4.949, 5.644], [9.754, 5.168, 9.018], [0.123, 4.007, 5.846], [0.763, 4.783, 12.306], [7.131, 4.363, 13.317], [5.661, 7.139, 12.111], [4.515, 10.343, 15.26], [7.172, 8.71, 6.527], [9.823, 5.47, 12.006], [2.965, 0.923, 11.53], [8.358, 9.813, 6.158], [4.127, 9.036, 6.033], [3.829, 6.07, 5.951], [2.122, 2.226, 5.651], [5.975, 7.881, 10.708], [4.35, 0.034, 11.071], [5.762, 9.239, 5.861], [9.703, 8.758, 9.349], [9.56, 10.146, 18.772], [3.74, 0.08, 17.018], [0.63, 1.654, 20.333], [3.841, 9.434, 23.111], [0.339, 5.553, 24.591], [2.088, 1.598, 24.214], [3.79, 8.305, 19.272], [7.336, 4.19, 23.121], [3.931, 3.123, 19.213], [2.089, 6.85, 24.219], [9.079, 5.6, 22.639], [7.341, 7.998, 24.646], [9.077, 0.349, 22.628], [0.339, 7.996, 24.642], [3.851, 9.59, 20.998], [0.338, 4.187, 23.116], [5.8, 2.236, 19.576], [2.018, 7.111, 18.836], [2.054, 4.129, 18.992], [5.592, 8.32, 22.83], [7.312, 4.97, 20.809], [2.088, 5.599, 22.636], [0.099, 8.445, 17.257], [0.29, 8.328, 19.289], [7.336, 2.745, 24.644], [7.338, 9.436, 23.111], [9.085, 3.074, 22.827], [9.201, 5.731, 20.454], [9.088, 8.32, 22.827], [0.337, 9.435, 23.112], [7.333, 0.303, 24.585], [0.293, 4.361, 20.977], [5.425, 5.723, 20.429], [0.311, 9.64, 21.001], [9.084, 1.599, 24.213], [5.587, 3.073, 22.83], [2.083, 0.362, 20.594], [5.59, 5.602, 22.637], [8.808, 2.32, 19.658], [3.587, 1.644, 20.581], [0.161, 3.183, 19.05], [5.076, 4.73, 18.693], [3.84, 0.3, 24.584], [2.09, 3.07, 22.824], [0.339, 2.743, 24.636], [9.204, 0.616, 20.473], [5.586, 0.35, 22.626], [3.839, 7.994, 24.641], [9.512, 4.798, 18.699], [2.089, 8.32, 22.827], [7.329, 10.167, 20.704], [5.59, 6.849, 24.224], [0.424, 6.876, 20.756], [0.065, 0.045, 16.931], [5.586, 1.596, 24.214], [4.96, 10.123, 18.731], [3.843, 4.359, 20.991], [0.33, 0.302, 24.584], [5.443, 0.544, 20.454], [7.404, 3.041, 14.286], [2.04, 5.664, 20.433], [8.854, 7.505, 19.505], [2.077, 9.729, 18.966], [9.577, 0.194, 15.318], [7.335, 5.553, 24.601], [9.087, 6.85, 24.223], [3.835, 2.742, 24.643], [3.839, 4.186, 23.118], [2.086, 0.347, 22.631], [1.913, 3.421, 13.965], [3.838, 5.552, 24.593], [5.74, 7.47, 19.428], [0.12, 2.095, 17.342], [6.181, 3.825, 12.093], [3.504, 3.612, 12.094], [2.165, 7.612, 11.912], [8.96, 9.318, 13.067], [3.894, 6.582, 14.072], [3.802, 8.453, 17.245], [6.361, 5.578, 14.111], [7.313, 8.683, 18.382], [7.292, 3.452, 17.96], [6.955, 1.643, 9.544], [1.982, 7.78, 16.225], [10.152, 2.604, 14.608], [3.593, 4.169, 15.441], [1.919, 10.23, 16.245], [3.689, 6.844, 20.719]]}, "structure_after_r2SCAN": {"cell_angstrom": [10.5, 10.5, 30.0], "elements": "O O Si O O O O Si O O O Si O O O Si O Si Si O O O O O O O Si O Si Si O O O Si O O Si O Si O Si O O O O Si O O Si O Si O O O O Si O O Si O O Si Si O O Si Si O Si Si O O O Hf O Hf O Hf Hf Hf Hf Hf O O O O O Hf O O O O O O O Hf O Hf O Hf O Hf O O Hf O Hf O Hf O O O Hf O O O O Hf O O O O O Hf O Hf Hf O O O Hf O Hf O O O O Hf O Hf O O O O O O O Ba Ba O O O Pb Ba Ba Pb Ba Ba O O", "tags": "0111011001111001111101001101100101010000011001100000110001111011000011011112221212222212111212112221222111221211112221221212112112111111222221211111111111111111", "positions_angstrom": [[8.967, 6.445, 8.397], [6.331, 0.241, 13.986], [1.681, 3.396, 12.268], [5.704, 9.422, 10.731], [9.405, 0.626, 8.283], [9.832, 6.954, 12.282], [9.19, 4.921, 10.51], [9.169, 3.607, 6.528], [5.308, 5.463, 5.569], [5.011, 6.962, 9.768], [5.781, 8.175, 14.406], [5.083, 9.636, 14.04], [4.241, 9.522, 12.664], [7.286, 8.563, 8.161], [1.901, 3.538, 7.81], [1.294, 0.542, 11.681], [8.616, 0.234, 10.77], [2.035, 4.282, 9.243], [9.747, 10.369, 9.71], [3.215, 9.46, 10.074], [4.008, 9.13, 7.65], [3.631, 4.753, 9.399], [6.119, 5.39, 8.002], [0.86, 5.498, 9.07], [4.786, 2.365, 13.987], [5.944, 1.68, 16.287], [3.455, 10.267, 8.645], [8.522, 4.646, 12.96], [5.31, 6.771, 13.648], [6.698, 5.622, 6.45], [3.082, 10.198, 5.488], [0.713, 0.324, 10.152], [2.336, 0.606, 7.821], [6.112, 1.7, 14.738], [7.866, 4.524, 6.103], [0.733, 1.97, 12.281], [9.377, 0.523, 6.656], [7.292, 7.122, 6.094], [1.704, 3.716, 6.207], [3.676, 7.601, 5.354], [1.979, 0.696, 6.227], [0.801, 9.767, 12.532], [7.565, 7.564, 10.426], [3.804, 6.419, 7.534], [4.608, 0.813, 9.168], [4.724, 2.677, 12.366], [5.209, 1.331, 11.594], [8.884, 2.026, 6.204], [8.414, 7.812, 9.071], [9.402, 3.874, 8.113], [4.685, 5.792, 8.725], [0.396, 0.261, 6.079], [1.641, 3.415, 10.496], [3.019, 1.992, 17.343], [2.661, 4.949, 5.644], [9.754, 5.168, 9.018], [0.123, 4.007, 5.846], [0.646, 4.761, 12.295], [7.005, 4.219, 13.334], [5.813, 7.048, 12.137], [4.145, 10.148, 15.227], [7.172, 8.71, 6.527], [9.685, 5.401, 12.012], [2.882, 0.818, 11.603], [8.358, 9.813, 6.158], [4.127, 9.036, 6.033], [3.829, 6.07, 5.951], [2.122, 2.226, 5.651], [5.979, 7.836, 10.733], [4.26, -0.085, 11.143], [5.762, 9.239, 5.861], [9.701, 8.755, 9.351], [8.828, 9.99, 18.628], [3.187, 0.018, 16.867], [-0.173, 1.517, 20.321], [3.046, 9.311, 23.002], [-0.455, 5.43, 24.482], [1.294, 1.475, 24.105], [3.011, 8.185, 19.163], [6.542, 4.067, 23.012], [3.186, 3.026, 19.061], [1.295, 6.727, 24.11], [8.285, 5.478, 22.53], [6.547, 7.875, 24.536], [8.282, 0.227, 22.518], [-0.456, 7.873, 24.532], [3.059, 9.482, 20.886], [-0.456, 4.064, 23.007], [5.048, 2.172, 19.574], [1.293, 6.964, 18.766], [1.303, 3.972, 18.928], [4.797, 8.197, 22.721], [6.538, 4.878, 20.68], [1.293, 5.476, 22.526], [-0.475, 8.336, 17.08], [-0.441, 8.173, 19.144], [6.542, 2.622, 24.534], [6.544, 9.313, 23.002], [8.291, 2.951, 22.718], [8.44, 5.627, 20.344], [8.293, 8.197, 22.718], [-0.457, 9.312, 23.003], [6.539, 0.18, 24.476], [-0.484, 4.249, 20.885], [4.646, 5.626, 20.329], [-0.478, 9.481, 20.883], [8.29, 1.476, 24.104], [4.792, 2.95, 22.72], [1.287, 0.218, 20.495], [4.796, 5.479, 22.528], [8.051, 2.153, 19.536], [2.762, 1.512, 20.351], [-0.582, 3.042, 19.025], [4.304, 4.659, 18.566], [3.046, 0.177, 24.475], [1.296, 2.948, 22.715], [-0.456, 2.62, 24.527], [8.433, 0.447, 20.345], [4.791, 0.228, 22.516], [3.045, 7.872, 24.532], [8.78, 4.66, 18.623], [1.294, 8.198, 22.718], [6.539, 10.025, 20.562], [4.796, 6.726, 24.114], [-0.343, 6.758, 20.648], [-0.544, -0.048, 16.867], [4.792, 1.473, 24.105], [4.214, 10.03, 18.63], [3.085, 4.25, 20.878], [-0.464, 0.18, 24.475], [4.656, 0.457, 20.358], [7.248, 2.887, 14.302], [1.29, 5.549, 20.338], [8.116, 7.357, 19.309], [1.279, 9.598, 18.858], [9.105, 0.149, 15.199], [6.541, 5.43, 24.492], [8.293, 6.728, 24.114], [3.041, 2.62, 24.534], [3.044, 4.064, 23.009], [1.291, 0.225, 22.522], [1.767, 3.429, 13.974], [3.044, 5.43, 24.484], [4.96, 7.365, 19.316], [-0.455, 1.962, 17.328], [6.063, 3.682, 12.106], [3.403, 3.53, 12.134], [2.029, 7.582, 11.933], [8.717, 9.232, 12.971], [3.771, 6.453, 13.855], [3.061, 8.364, 17.13], [6.225, 5.431, 14.138], [6.544, 8.614, 18.284], [6.573, 3.418, 17.95], [6.882, 1.673, 9.653], [1.338, 7.876, 15.887], [10.03, 2.526, 14.617], [3.45, 4.239, 15.382], [1.343, 10.267, 16.124], [2.928, 6.749, 20.652]]}, "run_times": ["melt and quench of 2 cells with the learned potential PET-MAD, 64 runs (160 atoms): 2,989 to 5,808 s each on 4 vCPUs (AMD EPYC, Intel Xeon).", "r²SCAN relaxation, 128 runs (160 atoms): 133 to 1,210 s each on 16 vCPUs (AMD EPYC, Intel Xeon).", "HSE06 single point, 4 runs (160 atoms): 426 to 1,100 s each on 16 vCPUs (AMD EPYC, Intel Xeon)."]}